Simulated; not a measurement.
{"formula": "Y6Ru5Zn", "space_group": "Cmmm", "property": "optical response and colour of a metal", "method": {"name": "r²SCAN", "program": "dft", "known_error": "In our tests on 21 metals, its reflectance near 633 nm missed the measured one by 4 percentage points in the median, but by 19 to 28 in copper, TiN and AuAl₂, and in an earlier test by 38 in VN."}, "notes": ["The spectrum is that of independent particles, without local fields or spin–orbit coupling. The free electrons' damping isn't calculated, but taken as 0.1 eV. The transitions between bands are smeared by 0.1 eV, and their lifetimes, which would smooth peaks and dips, are left out.", "A reflectance is a flat surface's at normal incidence, and the colour is that of its mirror reflection in daylight. They and ε are means over polarisations. The film is free-standing and has that mean ε, and the sunlight is AM1.5G. The sphere is far smaller than the wavelength, and a value for a range is a mean over photon energy. The dip is the lowest clear local minimum from 390 to 750 nm, and its place is only rough.", "The lowest plasmon is taken as the first energy at which ε₁ rises through zero with an ε₂ under 2, or under 5 if that zero is sharp. The strongest peak of energy loss can lie far higher. Over 8 eV ε₁ often grazes zero, so the plasmon can be many eV wide, and another zero could have counted. Its energy hasn't been tested against measurement."], "values": {"unscreened_plasma_energy_of_free_electrons_eV": 4.13, "least_unscreened_plasma_energy_over_polarisations_eV": 3.91, "polarisation_of_plasmon_and_onset": "none, as they are those of the mean ε", "lowest_plasmon_eV": 11.37, "interband_onset_eV": null, "reflectance_percent": {"450 nm": 38, "550 nm": 47, "633 nm": 55, "650 nm": 56}, "permittivity_at_633_nm": {"ε1": -4.5, "ε2": 13}, "dip_in_reflectance": {"wavelength_nm": 450, "reflectance_percent": 38}, "interband_ε2": {"0.5 eV": 82, "0.75 eV": 58, "1 eV": 40, "1.25 eV": 23, "1.5 eV": 18, "2 eV": 13, "3 eV": 12, "5 eV": 9.0}, "plasmonic_quality_−ε1/ε2_at_633_nm": 0.33, "colour_CIELAB": {"L*": 74, "a*": 4, "b*": 10, "C*": 11}, "sunlight_absorbed_by_an_opaque_piece_percent": 40, "daylight_through_a_10_nm_film_percent": 36, "width_of_hyperbolic_range_eV": 0.0, "absorption_of_a_small_sphere_in_water_um2_per_um3": {"400 to 700 nm": 19, "700 to 1350 nm": 5.8}, "mean_interband_ε2_from_800_to_2500_nm": 41}, "structure": {"cell": {"a": 4.838, "b": 14.48, "c": 6.824}, "sites": [["Y", "4k", 0, 0, 0.2414], ["Y", "8n", 0, 0.3299, 0.2467], ["Ru", "2b", 0.5, 0, 0], ["Ru", "4i", 0, 0.1661, 0], ["Ru", "4j", 0, 0.1643, 0.5], ["Zn", "2c", 0.5, 0, 0.5]], "relaxed_in": "r²SCAN", "starting_structure": "a calculated one from the Alexandria database"}, "ground_state": {"method": "r²SCAN", "program": "dft", "energy_above_hull_meV_per_atom": 5, "magnetic_order": "none"}, "notes_on_the_results": {"notes": ["The free electrons' plasma energy is 4.13 eV (4.3 along a, 3.9 along b and 4.1 along c). The mean ε₁ first rises through zero at 2.40 eV, but with an ε₂ of 11 that is too damped to count as a plasmon. The lowest zero that is sharp, or has little loss, is the plasmon at 11.37 eV.", "Up to 8 eV, the mean ε₂ of the transitions between bands has a local peak of 16 at 3.7 eV. It is already over 1 at 0.3 eV, the lowest energy that is looked at, so no onset is given. A clear window, in which it stays under 1 just above the plasmon, is looked for only where the plasmon lies under 5 eV.", "At 633 nm, depending on the polarisation, it reflects 54% along a, 55% along b and 56% along c, a contrast of 3 points by the unrounded values.", "The absorption of a small sphere of it in water has no strong, clear peak between 0.5 and 5 eV, but rises to 59 μm² per μm³ by 5 eV. The sphere's plasmon needs ε₁ near −3.5 and a small ε₂.", "From 3.78 eV to 3.96 eV, ε₁ is negative for one polarisation and positive for another, and that is the widest of several such stretches. But to count as hyperbolic it has to be larger in size than ε₂ in both, and no such range is 0.05 eV wide. Within that stretch it comes nearest at 3.88 eV, where ε is −0.42 + 14i along a, 0.45 + 15i along b and 0.51 + 15i along c."]}, "run_times": {"this_property": ["r²SCAN single point with independent-particle optics (12 atoms, 270 k-points, 135-point k-mesh for the optics, 204 bands, k·p interpolation between the k-points): 2.9 min on 4 vCPUs (AMD EPYC)."]}}